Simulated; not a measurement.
{"formula": "SrPdPuO6", "space_group": "P-31c", "property": "altermagnetism and spin splitting", "method": {"name": "r²SCAN", "program": "dft", "known_error": "Its classing of a given order agreed with a second analysis for all 137 antiferromagnets in our tests, so it is as sure as the calculated order and structure."}, "notes": ["These values belong to the calculated collinear order, which may well not be the real one, and another order would have others.", "The values leave out spin–orbit coupling.", "The remaining notes are on the crystal's structure and ground state.", "A partly filled 5f shell has several states in r²SCAN, and a calculation can end in one that is up to 0.1 eV per atom above the lowest, with another gap and another ranking of the magnetic orders.", "The moments on plutonium are the spins alone, without the orbital moment, which opposes the spin and is usually as large or larger. The real moments on plutonium, and their order, may be quite different, or they may vanish.", "r²SCAN puts the filled 5f levels of plutonium too high and the empty ones too low, so the real gap may be much wider than r²SCAN's, as it was by 1.5 to 2 eV in our tests of three dioxides.", "r²SCAN can choose the wrong magnetic order, or give one to a crystal that really has none."], "caution": "The crystal's structure or ground state is in some doubt; see the notes after the results.", "values": {"is_altermagnet": false, "largest_spin_moment_within_a_sphere_μB": 2.04}, "structure": {"cell": {"a": 5.312, "c": 10.962}, "sites": [["Sr", "2b", 0, 0, 0], ["Pd", "2c", "1/3", "2/3", 0.25], ["Pu", "2d", "2/3", "1/3", 0.25], ["O", "12i", -0.0077, 0.3582, 0.6477]], "relaxed_in": "r²SCAN", "starting_structure": "a calculated one from the Alexandria database"}, "ground_state": {"method": "r²SCAN", "program": "dft", "energy_above_hull_meV_per_atom": 69, "magnetic_order": "antiferromagnetic", "kind_of_order_is_decided_in_this_method": false}, "notes_on_the_results": {"notes": ["In the calculated order, spins are opposed in 2/3 of the Pu–Pu pairs at 5.31 Å and in half at 6.28 Å. The real crystal's pattern can be another.", "It isn't an altermagnet, since a translation takes one spin's atoms to the other's, which makes the two spins' bands the same at every k-point. None of the orders that were searched is one.", "The remaining notes are on the crystal's structure and ground state.", "The magnetic order is undecided, since the lowest states are too close to rank with confidence.", "In its magnetic order, a distortion strains the crystal by up to 0.2% and shifts atoms by up to 0.03 Å, which is averaged out in the structure that is given."]}}